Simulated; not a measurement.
{"material": "amorphous La₀.₆Sc₀.₄O₁.₅ on AlGaAs₂", "family": "amorphous insulators on silicon, germanium and other cubic channels", "design": {"channel": "AlGaAs2", "host": "La", "guest": "Sc", "share": 0.4, "nitrogen": 0}, "what": "one periodic stack of amorphous La₀.₆Sc₀.₄O₁.₅ and AlGaAs₂(001), with two interfaces", "formula": "Al24Ga24La30Sc20As40O87", "method": "A stack is periodic, with two abrupt interfaces on AlGaAs₂(001), and has no native oxide, interlayer, hydrogen or fixed charge. Both of the channel's faces end in Al and Ga. The insulator has just enough extra anions to take the electrons of the faces' cut bonds. The channel is an unstrained, ordered cell of eight atoms, and not a random alloy. The insulator was melted and quenched between the faces by the learned potential PET-MAD, with every mass set to 25 u, under restraints that keep the channel whole, its back bonds free of anions, the anions apart and the film unpolarised. Then r²SCAN relaxed it for up to about eight steps at one k-point, with the channel's inner planes held, and lined up the two sides by the potentials at their atoms. The insulator's edges are medians over 6 cells of the glass alone, which PET-MAD quenched and r²SCAN relaxed. They are from PBE0 with 1/ε∞ of exact exchange, in one snapshot of PET-MAD's zero-point and 300 K vibrations. The channel's edges are HSE06's at r²SCAN's lattice, with the valence edge raised as spin–orbit coupling raises r²SCAN's. The code is our DFT code, but for the channel's lattice and spin–orbit shift and the glass's ε∞, which are VASP's.", "check_against_measurements": {"summary": "This method failed its check, against internal photoemission from one group on 12 channels and photoemission from seven groups on silicon. Between channels, a change in the insulator's conduction edge over the channel's valence edge was 0.68 eV off (root mean square), where 0.5 was allowed and predicting no change gives 0.70. A change of insulator was 0.69 eV off for electrons, against 0.64, and 0.87 for holes, against 0.92. Without silica, both were about twice as far off as predicting no change. Against internal photoemission, the conduction edges of insulators other than silica lay 0.5 eV too low on silicon, on average, and 0.5 eV too high on germanium. Barriers for holes were 0.7 eV too high on average, and Al₂O₃'s and HfO₂'s on silicon 0.9 to 2.3 eV too high. Nine of the alloy channels weren't compared, SiGe among them. The channel's gap, which the barrier for electrons subtracts, is unchecked, as are the density, the permittivity and the bonds.", "properties": {}}, "caveats": ["The potential feels no long-range field, and it sets where the ions near the interface end up, and so the interface's dipole. Melting eight pairs again in r²SCAN moved their mean barriers by up to 0.7 eV, and the standard errors leave that out.", "A stack has a gap if r²SCAN gives it over 0.3 eV at its one k-point. The others are averaged in, and the mean is unsound if they are the majority.", "By our own rule, a cell is partly crystallised if its cations' strongest Bragg peak is over half a perfect crystal's. Glassy ones have 0.15 to 0.4 of it, and some lie between.", "The hybrid's gaps of these glasses can miss those of real films by about 2 eV either way. Silica's is 9.9 eV against a measured 8.9 (Afanas'ev and Stesmans, 2000)."], "this_stack": {"electron_barrier_ev": 1.049, "hole_barrier_ev": 2.588, "r2scan_gap_at_one_k_point_ev": 1.989}, "mean_of_all_stacks": {"electron_barrier_ev": 1.261, "hole_barrier_ev": 2.376, "percent_with_a_gap": 100.0}, "partly_crystallised": false, "strongest_bragg_peak_of_the_cations": 0.186, "mean_atom_of_the_channel_faces": {"bonds_to_insulator_anions": 2.0, "bonds_to_insulator_cations": 0.125, "bonds_along_the_face": 0.0, "share_with_under_four_bonds": 0.125}, "largest_force_left_ev_angstrom": 0.116, "quench_ps": 13.8, "structure_from_learned_potential": {"lattice_angstrom": [[11.347, 0.0, 0.0], [0.0, 11.347, 0.0], [0.0, 0.0, 32.586]], "sites_fractional": [["Al", 0.9812, 0.9899, 0.4508], ["Ga", 0.2551, 0.2635, 0.4333], ["Al", 0.9933, 0.4554, 0.4622], ["Ga", 0.2387, 0.7595, 0.428], ["Al", 0.4694, 0.9546, 0.452], ["Ga", 0.7691, 0.2651, 0.4251], ["Al", 0.4642, 0.4888, 0.4391], ["Ga", 0.7858, 0.7863, 0.4146], ["As", 0.1128, 0.3833, 0.3965], ["As", 0.3853, 0.1173, 0.3985], ["As", 0.1105, 0.8901, 0.3913], ["As", 0.3669, 0.6229, 0.3916], ["As", 0.6209, 0.389, 0.3924], ["As", 0.8845, 0.1164, 0.3924], ["As", 0.6096, 0.8835, 0.3952], ["As", 0.8896, 0.615, 0.3938], ["Al", 0.0021, 0.2511, 0.3496], ["Ga", 0.2512, 0.0014, 0.3501], ["Al", 0.0016, 0.7505, 0.3482], ["Ga", 0.2421, 0.4957, 0.3491], ["Al", 0.501, 0.2483, 0.3505], ["Ga", 0.7495, 0.0052, 0.3486], ["Al", 0.4976, 0.748, 0.3489], ["Ga", 0.7537, 0.507, 0.348], ["As", 0.1246, 0.125, 0.3047], ["As", 0.3754, 0.375, 0.3047], ["As", 0.1246, 0.625, 0.3047], ["As", 0.3754, 0.875, 0.3047], ["As", 0.6246, 0.125, 0.3047], ["As", 0.8754, 0.375, 0.3047], ["As", 0.6246, 0.625, 0.3047], ["As", 0.8754, 0.875, 0.3047], ["Al", 0.0, 0.0, 0.2612], ["Ga", 0.25, 0.25, 0.2612], ["Al", 0.0, 0.5, 0.2612], ["Ga", 0.25, 0.75, 0.2612], ["Al", 0.5, 0.0, 0.2612], ["Ga", 0.75, 0.25, 0.2612], ["Al", 0.5, 0.5, 0.2612], ["Ga", 0.75, 0.75, 0.2612], ["As", 0.1246, 0.375, 0.2176], ["As", 0.3754, 0.125, 0.2176], ["As", 0.1246, 0.875, 0.2176], ["As", 0.3754, 0.625, 0.2176], ["As", 0.6246, 0.375, 0.2176], ["As", 0.8754, 0.125, 0.2176], ["As", 0.6246, 0.875, 0.2176], ["As", 0.8754, 0.625, 0.2176], ["Al", 0.0, 0.25, 0.1741], ["Ga", 0.25, 0.0, 0.1741], ["Al", 0.0, 0.75, 0.1741], ["Ga", 0.25, 0.5, 0.1741], ["Al", 0.5, 0.25, 0.1741], ["Ga", 0.75, 0.0, 0.1741], ["Al", 0.5, 0.75, 0.1741], ["Ga", 0.75, 0.5, 0.1741], ["As", 0.1246, 0.125, 0.1306], ["As", 0.3754, 0.375, 0.1306], ["As", 0.1246, 0.625, 0.1306], ["As", 0.3754, 0.875, 0.1306], ["As", 0.6246, 0.125, 0.1306], ["As", 0.8754, 0.375, 0.1306], ["As", 0.6246, 0.625, 0.1306], ["As", 0.8754, 0.875, 0.1306], ["Al", 0.9942, 0.007, 0.0865], ["Ga", 0.2492, 0.2548, 0.0836], ["Al", 0.0087, 0.4937, 0.0858], ["Ga", 0.2567, 0.7478, 0.0888], ["Al", 0.5056, 0.9957, 0.0848], ["Ga", 0.7528, 0.2459, 0.0858], ["Al", 0.5018, 0.4948, 0.0863], ["Ga", 0.7532, 0.7514, 0.0871], ["As", 0.1269, 0.3759, 0.0349], ["As", 0.3897, 0.1347, 0.0391], ["As", 0.1273, 0.8767, 0.0472], ["As", 0.3864, 0.6306, 0.0434], ["As", 0.6225, 0.3636, 0.0417], ["As", 0.8809, 0.1328, 0.0378], ["As", 0.6341, 0.8701, 0.04], ["As", 0.8858, 0.6271, 0.0462], ["Al", 0.9657, 0.2835, 0.9869], ["Ga", 0.2575, 0.9989, 0.0084], ["Al", 0.0267, 0.7356, 0.0035], ["Ga", 0.2432, 0.5359, 0.9991], ["Al", 0.5406, 0.2273, 0.9882], ["Ga", 0.7393, 0.0199, 0.9956], ["Al", 0.5515, 0.7013, 0.9986], ["Ga", 0.7652, 0.4871, 0.0069], ["O", 0.9822, 0.1736, 0.8057], ["O", 0.8658, 0.1625, 0.6351], ["O", 0.0712, 0.6684, 0.559], ["O", 0.6277, 0.0636, 0.7343], ["La", 0.5161, 0.1378, 0.7931], ["O", 0.8283, 0.3449, 0.5475], ["Sc", 0.1944, 0.587, 0.524], ["O", 0.109, 0.5349, 0.8767], ["O", 0.3715, 0.9333, 0.878], ["O", 0.1268, 0.64, 0.9792], ["La", 0.7672, 0.7471, 0.9395], ["O", 0.4979, 0.2639, 0.6211], ["O", 0.7673, 0.2188, 0.883], ["O", 0.935, 0.6453, 0.7215], ["La", 0.5707, 0.6701, 0.843], ["Sc", 0.0745, 0.0497, 0.5336], ["La", 0.0155, 0.367, 0.7655], ["O", 0.1373, 0.8033, 0.8915], ["La", 0.077, 0.3206, 0.8847], ["O", 0.1615, 0.7065, 0.4769], ["O", 0.8673, 0.3964, 0.9765], ["O", 0.6251, 0.1114, 0.9713], ["La", 0.454, 0.7322, 0.7355], ["O", 0.6685, 0.2826, 0.6747], ["O", 0.7098, 0.5489, 0.7142], ["La", 0.2215, 0.5448, 0.6328], ["O", 0.5307, 0.6966, 0.6666], ["La", 0.2766, 0.5139, 0.8266], ["O", 0.9212, 0.9739, 0.866], ["O", 0.7446, 0.622, 0.5467], ["O", 0.9742, 0.7961, 0.9581], ["O", 0.6813, 0.9635, 0.623], ["La", 0.2235, 0.9867, 0.7177], ["O", 0.088, 0.925, 0.4878], ["O", 0.5247, 0.1414, 0.8692], ["O", 0.3234, 0.0744, 0.7822], ["O", 0.3795, 0.3681, 0.4559], ["Sc", 0.8183, 0.1942, 0.513], ["O", 0.7566, 0.5028, 0.6306], ["O", 0.2744, 0.7483, 0.6292], ["O", 0.3481, 0.8621, 0.4582], ["La", 0.023, 0.9811, 0.9239], ["Sc", 0.1383, 0.6687, 0.7348], ["O", 0.4114, 0.9028, 0.6904], ["O", 0.558, 0.7995, 0.5847], ["La", 0.7109, 0.0116, 0.8833], ["O", 0.3294, 0.7053, 0.5346], ["O", 0.1066, 0.1997, 0.5687], ["O", 0.215, 0.9576, 0.5588], ["O", 0.2341, 0.3404, 0.6451], ["La", 0.2957, 0.3165, 0.72], ["Sc", 0.8449, 0.0106, 0.607], ["La", 0.2448, 0.8635, 0.8294], ["O", 0.9332, 0.392, 0.8351], ["O", 0.8981, 0.8678, 0.6451], ["O", 0.876, 0.352, 0.4592], ["O", 0.6863, 0.2299, 0.4752], ["La", 0.5149, 0.6295, 0.5479], ["Sc", 0.6097, 0.2936, 0.8825], ["O", 0.6358, 0.2942, 0.8214], ["O", 0.7405, 0.5857, 0.8042], ["O", 0.7281, 0.1018, 0.5586], ["O", 0.9421, 0.3609, 0.6947], ["Sc", 0.4265, 0.8216, 0.6353], ["La", 0.3416, 0.7799, 0.9258], ["La", 0.06, 0.2329, 0.6527], ["La", 0.8081, 0.1856, 0.7123], ["La", 0.4838, 0.2196, 0.4949], ["O", 0.1208, 0.2036, 0.7242], ["O", 0.4496, 0.996, 0.6081], ["O", 0.1749, 0.1246, 0.8652], ["La", 0.9081, 0.5253, 0.5738], ["O", 0.2659, 0.4578, 0.56], ["O", 0.805, 0.9607, 0.9467], ["O", 0.5103, 0.0044, 0.5013], ["O", 0.0288, 0.213, 0.9445], ["O", 0.5621, 0.3768, 0.5422], ["La", 0.5738, 0.4734, 0.6652], ["O", 0.2386, 0.5498, 0.7057], ["O", 0.2482, 0.9791, 0.9535], ["O", 0.3273, 0.5547, 0.9502], ["O", 0.2039, 0.3259, 0.7946], ["O", 0.6646, 0.6025, 0.9834], ["O", 0.8718, 0.873, 0.4524], ["La", 0.6247, 0.4309, 0.7715], ["La", 0.7236, 0.4729, 0.4936], ["La", 0.7111, 0.7619, 0.6405], ["O", 0.1367, 0.0331, 0.6467], ["O", 0.3535, 0.2335, 0.5491], ["O", 0.916, 0.5685, 0.4897], ["La", 0.3471, 0.1195, 0.9041], ["O", 0.898, 0.642, 0.8997], ["Sc", 0.2526, 0.8483, 0.5108], ["O", 0.8695, 0.8184, 0.78], ["O", 0.2877, 0.3512, 0.8853], ["O", 0.4587, 0.5252, 0.6096], ["O", 0.3608, 0.6862, 0.8578], ["Sc", 0.9366, 0.9901, 0.804], ["O", 0.1044, 0.5717, 0.7869], ["O", 0.9455, 0.0977, 0.4901], ["O", 0.4858, 0.2926, 0.7438], ["O", 0.3385, 0.1413, 0.6841], ["O", 0.5375, 0.4673, 0.879], ["O", 0.108, 0.9723, 0.7895], ["O", 0.0981, 0.8199, 0.6987], ["Sc", 0.881, 0.5167, 0.6799], ["Sc", 0.0644, 0.6628, 0.9185], ["Sc", 0.5798, 0.9698, 0.5695], ["O", 0.6059, 0.7969, 0.7788], ["Sc", 0.1665, 0.1445, 0.8036], ["O", 0.1059, 0.439, 0.4994], ["La", 0.9347, 0.599, 0.8338], ["O", 0.5408, 0.5599, 0.478], ["O", 0.9613, 0.9434, 0.5653], ["O", 0.4858, 0.2891, 0.9425], ["La", 0.7049, 0.2779, 0.6026], ["Sc", 0.9261, 0.8491, 0.7096], ["O", 0.5226, 0.7702, 0.9524], ["O", 0.4631, 0.5655, 0.7834], ["Sc", 0.8188, 0.2422, 0.824], ["O", 0.742, 0.8122, 0.7087], ["La", 0.9554, 0.7642, 0.5069], ["La", 0.0972, 0.8476, 0.6183], ["Sc", 0.423, 0.3714, 0.5806], ["Sc", 0.7189, 0.9304, 0.7606], ["Sc", 0.4074, 0.4335, 0.9184], ["La", 0.5259, 0.0988, 0.6737], ["O", 0.8842, 0.0047, 0.7347], ["O", 0.0065, 0.547, 0.6362], ["O", 0.211, 0.1961, 0.4824], ["O", 0.6815, 0.8037, 0.8794], ["O", 0.2672, 0.7743, 0.761], ["La", 0.2907, 0.121, 0.6067], ["O", 0.749, 0.0527, 0.809], ["Sc", 0.7724, 0.6819, 0.7527], ["Sc", 0.1931, 0.3059, 0.5291], ["O", 0.8085, 0.3142, 0.7654]]}, "structure_after_r2scan": {"lattice_angstrom": [[11.347, 0.0, 0.0], [0.0, 11.347, 0.0], [0.0, 0.0, 32.586]], "sites_fractional": [["Al", 0.9769, 0.9825, 0.4505], ["Ga", 0.255, 0.2616, 0.4308], ["Al", 0.9834, 0.4455, 0.4623], ["Ga", 0.2329, 0.753, 0.4285], ["Al", 0.4614, 0.9482, 0.4523], ["Ga", 0.759, 0.2575, 0.425], ["Al", 0.4617, 0.4836, 0.4375], ["Ga", 0.7803, 0.782, 0.4142], ["As", 0.109, 0.3802, 0.3965], ["As", 0.3828, 0.1127, 0.3978], ["As", 0.109, 0.8876, 0.3917], ["As", 0.3632, 0.6206, 0.3916], ["As", 0.6191, 0.3869, 0.3913], ["As", 0.8797, 0.1126, 0.3929], ["As", 0.6049, 0.8796, 0.3958], ["As", 0.8871, 0.6151, 0.3928], ["Al", 0.9986, 0.248, 0.3497], ["Ga", 0.2499, 0.9995, 0.35], ["Al", 0.0003, 0.7501, 0.348], ["Ga", 0.2394, 0.4935, 0.349], ["Al", 0.4987, 0.2453, 0.3506], ["Ga", 0.7468, 0.0019, 0.3487], ["Al", 0.4951, 0.7458, 0.349], ["Ga", 0.7523, 0.5051, 0.3477], ["As", 0.1246, 0.125, 0.3047], ["As", 0.3754, 0.375, 0.3047], ["As", 0.1246, 0.625, 0.3047], ["As", 0.3754, 0.875, 0.3047], ["As", 0.6246, 0.125, 0.3047], ["As", 0.8754, 0.375, 0.3047], ["As", 0.6246, 0.625, 0.3047], ["As", 0.8754, 0.875, 0.3047], ["Al", 0.0, 0.0, 0.2612], ["Ga", 0.25, 0.25, 0.2612], ["Al", 0.0, 0.5, 0.2612], ["Ga", 0.25, 0.75, 0.2612], ["Al", 0.5, 0.0, 0.2612], ["Ga", 0.75, 0.25, 0.2612], ["Al", 0.5, 0.5, 0.2612], ["Ga", 0.75, 0.75, 0.2612], ["As", 0.1246, 0.375, 0.2176], ["As", 0.3754, 0.125, 0.2176], ["As", 0.1246, 0.875, 0.2176], ["As", 0.3754, 0.625, 0.2176], ["As", 0.6246, 0.375, 0.2176], ["As", 0.8754, 0.125, 0.2176], ["As", 0.6246, 0.875, 0.2176], ["As", 0.8754, 0.625, 0.2176], ["Al", 0.0, 0.25, 0.1741], ["Ga", 0.25, 0.0, 0.1741], ["Al", 0.0, 0.75, 0.1741], ["Ga", 0.25, 0.5, 0.1741], ["Al", 0.5, 0.25, 0.1741], ["Ga", 0.75, 0.0, 0.1741], ["Al", 0.5, 0.75, 0.1741], ["Ga", 0.75, 0.5, 0.1741], ["As", 0.1246, 0.125, 0.1306], ["As", 0.3754, 0.375, 0.1306], ["As", 0.1246, 0.625, 0.1306], ["As", 0.3754, 0.875, 0.1306], ["As", 0.6246, 0.125, 0.1306], ["As", 0.8754, 0.375, 0.1306], ["As", 0.6246, 0.625, 0.1306], ["As", 0.8754, 0.875, 0.1306], ["Al", 0.9935, 0.0069, 0.0866], ["Ga", 0.2483, 0.2544, 0.084], ["Al", 0.0081, 0.4941, 0.0857], ["Ga", 0.257, 0.747, 0.0894], ["Al", 0.5054, 0.995, 0.0846], ["Ga", 0.7519, 0.2457, 0.0859], ["Al", 0.502, 0.4944, 0.0866], ["Ga", 0.7529, 0.7515, 0.0871], ["As", 0.1251, 0.3744, 0.0352], ["As", 0.3875, 0.1345, 0.0397], ["As", 0.1259, 0.8745, 0.0483], ["As", 0.3844, 0.6288, 0.0444], ["As", 0.6202, 0.3628, 0.0422], ["As", 0.878, 0.1303, 0.0383], ["As", 0.6319, 0.8679, 0.0401], ["As", 0.8853, 0.6274, 0.046], ["Al", 0.9631, 0.2799, 0.9885], ["Ga", 0.2541, 0.9981, 0.0093], ["Al", 0.0285, 0.7349, 0.0038], ["Ga", 0.2429, 0.5327, 0.9996], ["Al", 0.5353, 0.2272, 0.9888], ["Ga", 0.7356, 0.0187, 0.9955], ["Al", 0.547, 0.6982, 0.9994], ["Ga", 0.764, 0.4859, 0.0079], ["O", 0.9756, 0.1604, 0.8041], ["O", 0.8513, 0.1444, 0.6353], ["O", 0.0579, 0.651, 0.5602], ["O", 0.6164, 0.0469, 0.7343], ["La", 0.5093, 0.1233, 0.7933], ["O", 0.8124, 0.327, 0.5469], ["Sc", 0.1854, 0.575, 0.5246], ["O", 0.1017, 0.5307, 0.8775], ["O", 0.3666, 0.9232, 0.8791], ["O", 0.1306, 0.6412, 0.9793], ["La", 0.7656, 0.7438, 0.9419], ["O", 0.4861, 0.2094, 0.6155], ["O", 0.7627, 0.2074, 0.8845], ["O", 0.9305, 0.6288, 0.7167], ["La", 0.5598, 0.6716, 0.8448], ["Sc", 0.0564, 0.0315, 0.5357], ["La", 0.0071, 0.351, 0.7651], ["O", 0.1305, 0.8006, 0.8909], ["La", 0.0753, 0.3167, 0.8868], ["O", 0.155, 0.6965, 0.4774], ["O", 0.8652, 0.3929, 0.9782], ["O", 0.6205, 0.1114, 0.9731], ["La", 0.4467, 0.7296, 0.7382], ["O", 0.6501, 0.2675, 0.6724], ["O", 0.7082, 0.5253, 0.7172], ["La", 0.2115, 0.5219, 0.6326], ["O", 0.5176, 0.6784, 0.6689], ["La", 0.2654, 0.5089, 0.8248], ["O", 0.9142, 0.9661, 0.8645], ["O", 0.7225, 0.5935, 0.5476], ["O", 0.9735, 0.794, 0.9586], ["O", 0.6628, 0.9475, 0.6231], ["La", 0.2055, 0.9795, 0.7175], ["O", 0.0826, 0.9157, 0.4876], ["O", 0.5203, 0.1293, 0.8708], ["O", 0.3144, 0.0624, 0.7848], ["O", 0.3784, 0.3624, 0.453], ["Sc", 0.8045, 0.1777, 0.5122], ["O", 0.7469, 0.51, 0.633], ["O", 0.2552, 0.7247, 0.6303], ["O", 0.3411, 0.8543, 0.4585], ["La", 0.019, 0.9788, 0.9219], ["Sc", 0.1245, 0.6515, 0.7347], ["O", 0.3918, 0.8827, 0.6896], ["O", 0.5488, 0.7736, 0.5851], ["La", 0.7043, 0.0008, 0.8826], ["O", 0.3196, 0.6926, 0.5358], ["O", 0.088, 0.1846, 0.5676], ["O", 0.1965, 0.9382, 0.5604], ["O", 0.2446, 0.3152, 0.6383], ["La", 0.2895, 0.2987, 0.7195], ["Sc", 0.8273, 0.9937, 0.6068], ["La", 0.2422, 0.854, 0.8295], ["O", 0.9261, 0.3768, 0.8374], ["O", 0.8809, 0.8468, 0.6449], ["O", 0.8682, 0.3417, 0.4583], ["O", 0.6726, 0.224, 0.4753], ["La", 0.4981, 0.5955, 0.5506], ["Sc", 0.6059, 0.282, 0.8841], ["O", 0.6302, 0.2774, 0.8234], ["O", 0.7301, 0.5857, 0.8045], ["O", 0.7195, 0.0828, 0.5584], ["O", 0.9229, 0.3382, 0.696], ["Sc", 0.4097, 0.7945, 0.6358], ["La", 0.3328, 0.7719, 0.9276], ["La", 0.0434, 0.2304, 0.6491], ["La", 0.7898, 0.1749, 0.713], ["La", 0.4627, 0.2113, 0.4968], ["O", 0.1135, 0.1954, 0.7203], ["O", 0.4284, 0.9604, 0.6069], ["O", 0.1652, 0.1169, 0.8683], ["La", 0.8951, 0.5062, 0.5719], ["O", 0.2599, 0.4451, 0.5589], ["O", 0.8, 0.9578, 0.947], ["O", 0.4974, 0.9941, 0.5027], ["O", 0.0275, 0.2101, 0.9461], ["O", 0.5385, 0.3619, 0.5465], ["La", 0.5685, 0.4591, 0.6703], ["O", 0.2101, 0.5191, 0.706], ["O", 0.2445, 0.9749, 0.9548], ["O", 0.3274, 0.5462, 0.9512], ["O", 0.1942, 0.3122, 0.7946], ["O", 0.6612, 0.6007, 0.9849], ["O", 0.8666, 0.8671, 0.4521], ["La", 0.6141, 0.4237, 0.7781], ["La", 0.711, 0.4576, 0.4927], ["La", 0.6964, 0.7391, 0.6402], ["O", 0.1189, 0.0215, 0.6469], ["O", 0.3314, 0.2162, 0.5506], ["O", 0.9032, 0.5567, 0.49], ["La", 0.3436, 0.1098, 0.9054], ["O", 0.8935, 0.6335, 0.9028], ["Sc", 0.2471, 0.8372, 0.5116], ["O", 0.8619, 0.8053, 0.7785], ["O", 0.2843, 0.3513, 0.883], ["O", 0.4415, 0.4959, 0.6162], ["O", 0.351, 0.6732, 0.8604], ["Sc", 0.9286, 0.9783, 0.8023], ["O", 0.0823, 0.5569, 0.7867], ["O", 0.9386, 0.0876, 0.49], ["O", 0.4766, 0.2885, 0.7479], ["O", 0.3331, 0.1216, 0.6859], ["O", 0.5388, 0.4591, 0.8776], ["O", 0.1014, 0.962, 0.7897], ["O", 0.0843, 0.8081, 0.6996], ["Sc", 0.8738, 0.4945, 0.6782], ["Sc", 0.0596, 0.6604, 0.9189], ["Sc", 0.5619, 0.9447, 0.5696], ["O", 0.5681, 0.8198, 0.7866], ["Sc", 0.1592, 0.1332, 0.8067], ["O", 0.0935, 0.429, 0.5], ["La", 0.922, 0.5814, 0.8372], ["O", 0.531, 0.5486, 0.4791], ["O", 0.9436, 0.9229, 0.565], ["O", 0.4794, 0.2856, 0.9424], ["La", 0.684, 0.2556, 0.6006], ["Sc", 0.912, 0.8395, 0.7083], ["O", 0.5145, 0.7655, 0.9534], ["O", 0.4551, 0.5627, 0.7845], ["Sc", 0.8132, 0.2283, 0.825], ["O", 0.7236, 0.7909, 0.7121], ["La", 0.9515, 0.752, 0.505], ["La", 0.0839, 0.834, 0.6186], ["Sc", 0.4, 0.3428, 0.5874], ["Sc", 0.7047, 0.9146, 0.7624], ["Sc", 0.4054, 0.4305, 0.9164], ["La", 0.5157, 0.0662, 0.672], ["O", 0.8728, 0.9926, 0.7336], ["O", 0.0008, 0.4778, 0.633], ["O", 0.2195, 0.1951, 0.4807], ["O", 0.6787, 0.7941, 0.8818], ["O", 0.2548, 0.7467, 0.7638], ["La", 0.2783, 0.0977, 0.6068], ["O", 0.7431, 0.0414, 0.8085], ["Sc", 0.781, 0.6604, 0.7508], ["Sc", 0.1788, 0.2919, 0.529], ["O", 0.7977, 0.3023, 0.7675]]}, "definitions": "The barrier for holes is the channel's valence edge less the insulator's, and that for electrons is the insulator's conduction edge less the channel's. By our own rule, the glass's valence edge passes over one filled level for every 20 anions, which in oxides usually puts it 0.2 to 0.7 eV under the highest, and with nitrogen can put it further. Its conduction edge passes over up to as many empty levels that are spread over fewer than ten atoms.", "run_times": ["r²SCAN and HSE06 on the channel's crystal in our DFT code (8 atoms): 41 s on 16 vCPUs (AMD EPYC).", "melt, quench and vibrations of the glass with PET-MAD, 6 runs (100 atoms): 939 to 1,345 s each on 4 vCPUs (Intel Xeon).", "r²SCAN relaxation of the glass in our DFT code, 6 runs (100 atoms): 107 to 653 s each on 16 vCPUs (AMD EPYC, Intel Xeon).", "levels of the glass in our DFT code, once with HSE06 and twice with dielectric-dependent PBE0, 6 runs (100 atoms): 253 to 316 s each on 16 vCPUs (AMD EPYC).", "melt and quench of the insulator on the channel with PET-MAD, 10 runs (225 atoms): 417 to 1,212 s each on 16 vCPUs (AMD EPYC, Intel Xeon).", "r²SCAN relaxation of the stack in our DFT code, 10 runs (225 atoms): 354 to 557 s each on 16 vCPUs (AMD EPYC, Intel Xeon)."]}